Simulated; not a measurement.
{"formula": "La2Pd5Ge2", "space_group": "P4/mmm", "property": "Bader charges", "method": {"name": "r²SCAN, with Bader's analysis of the density", "program": "our DFT code", "known_error": "In our tests on over 100 crystals, our DFT code's and VASP's mean charges of an element differed by 0.01 e in the median, and by about 0.3 e at most, in perchlorates, where our DFT code's match a calculation with all the electrons."}, "notes": ["Sites are numbered by element in the order of the structure's list, and are given only where an element's atoms differ by 0.05 e or more.", "A Bader charge is not an oxidation state: in a salt it's usually smaller, and in an alloy it also counts how the atoms share the space.", "Our own script averages the atoms' charges, and gives any maximum of the density on a bond between two like atoms of a non-metal or metalloid to those atoms.", "Electrons between the atoms, as in an electride, count as an atom's unless the density has a maximum there."], "values": {"mean_charges_e": {"La": 1.58, "Pd": -0.57, "Ge": -0.15}, "charges_of_unlike_sites_e": {"La1": 1.51, "La2": 1.66, "Pd1": -0.52, "Pd2": -0.59}, "mean_basin_volumes_Å3": {"La": 20.0, "Pd": 19.4, "Ge": 17.6}}, "structure": {"cell": {"a": 4.37, "c": 9.02}, "sites": [["La", "1a", 0, 0, 0], ["La", "1b", 0, 0, 0.5], ["Pd", "1c", 0.5, 0.5, 0], ["Pd", "4i", 0, 0.5, 0.2254], ["Ge", "2h", 0.5, 0.5, 0.3592]], "relaxed_in": "r²SCAN", "starting_structure": "a calculated one from the Alexandria database"}, "ground_state": {"method": "r²SCAN", "program": "our DFT code", "energy_above_hull_meV_per_atom": 27, "magnetic_order": "none"}, "run_times": {"this_property": ["Our DFT code, r²SCAN single point with Bader charges (9 atoms, 512 k-points): 33 s on 4 vCPUs (AMD EPYC)."]}}